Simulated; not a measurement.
{"formula": "BaCaRu2Si2", "space_group": "P4mm", "property": "electric field gradients and quadrupole couplings", "method": {"name": "r²SCAN", "program": "dft", "known_error": "In our tests on 74 crystals, 83 quadrupole couplings of various elements lay typically 10% from the measured ones, and within 25% four times in five, though small ones can be far off."}, "notes": ["The gradients are for atoms at rest. Vzz is the tensor's principal value of largest size. A coupling is the size of eQVzz/h, for the isotope's tabulated quadrupole moment Q (Stone, IAEA, INDC(NDS)-0833, 2021). A site's number counts its element's sites in the structure's order."], "caution": "Some of these results are doubtful; see the notes after them.", "values": {"sites": {"Ba": {"Vzz_1e21_V_per_m2": -6.65, "asymmetry": 0.0, "Vzz_axis": "along c (towards a neighbouring Si)", "isotope": "137Ba", "quadrupole_coupling_size_MHz": 37.9, "highest_NQR_line_MHz": 19.0}, "Ca": {"Vzz_1e21_V_per_m2": 0.09, "asymmetry": 0.0, "isotope": "43Ca", "quadrupole_coupling_size_MHz": 0.086, "highest_NQR_line_MHz": 0.018}, "Ru": {"Vzz_1e21_V_per_m2": 9.45, "asymmetry": 0.11, "isotope": "101Ru", "quadrupole_coupling_size_MHz": 105, "highest_NQR_line_MHz": 31.5}, "Si1": {"Vzz_1e21_V_per_m2": 2.21, "asymmetry": 0.0}, "Si2": {"Vzz_1e21_V_per_m2": 1.32, "asymmetry": 0.0}}}, "structure": {"cell": {"a": 4.281, "c": 7.671}, "sites": [["Ba", "1a", 0, 0, 0], ["Ca", "1b", 0.5, 0.5, 0.3879], ["Ru", "2c", 0.5, 0, 0.6598], ["Si", "1a", 0, 0, 0.5241], ["Si", "1b", 0.5, 0.5, 0.8011]], "relaxed_in": "r²SCAN", "starting_structure": "a calculated one from the Open Quantum Materials Database"}, "ground_state": {"method": "r²SCAN", "program": "dft", "energy_above_hull_meV_per_atom": 23, "magnetic_order": "none"}, "notes_on_the_results": {"notes": ["At Ca, Ru, Si1 and Si2, a coarser mesh of k-points may change the gradient by up to a quarter, or by 0.04 × 10²¹ V/m² where it is small."]}, "run_times": {"this_property": ["r²SCAN single point with electric field gradients (6 atoms, 2,744 k-points): 14 s on 16 vCPUs (AMD EPYC).", "r²SCAN single point with electric field gradients (6 atoms, 1,440 k-points): 27 s on 4 vCPUs (AMD EPYC).", "Together these used 5.5 vCPU-minutes."]}}